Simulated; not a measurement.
{"formula": "CeYO2Te", "space_group": "I4mm", "property": "relaxed structure and formation energy", "method": {"name": "r²SCAN", "program": "dft", "known_error": "On oxides and halides in our tests, it missed measured formation enthalpies by 0.07 eV per atom and volumes by 1% on average. Its competing phases and elements may have used any of our builds. Put on one zero, their energies agreed within 0.13 meV per atom in nine of ten, but about one magnetic run in fifty ended in another state."}, "notes": ["A learned potential took the relaxation's first steps, and DFT finished it. No distortion of lower symmetry was looked for, except any that an order of spins or orbitals brings, so the crystal may be unstable against one.", "The values with spin–orbit coupling rest on a further run, with no atom moved and the spins started along c. All the others leave it out.", "The hull is built from a list of measured and predicted phases of these elements, in the same method. Most of those were relaxed by a learned potential and then loosely by DFT, which in a few left the potential's cell as it was.", "In our tests the cohesive energies of 22 transition metals missed by 0.4 eV per atom on average, and a compound carries its elements' errors in proportion.", "Our list of phases has no other structure of this formula, so none was compared.", "r²SCAN leaves the 4f electron of trivalent Ce at the Fermi level, which can make an insulator a metal. A partly filled 4f shell has several states in r²SCAN, and a calculation can end in one that is up to 0.1 eV per atom above the lowest.", "Beside the open 4f shell of trivalent Ce, Eu or Yb, the gap in r²SCAN usually opens at the 4f levels, and was 4 to 8 times too narrow in our tests on five oxides.", "r²SCAN can choose the wrong magnetic order, or give one to a crystal that really has none.", "The moment on Ce is the spin alone, without the orbital moment, which opposes the spin and is usually larger."], "caution": "Some of these results are doubtful; see the notes after them.", "values": {"formation_energy_eV_per_atom": -3.222, "energy_above_hull_meV_per_atom": 13, "cohesive_energy_eV_per_atom": 6.43, "band_gap_eV": 0.55, "gap_is_direct": false, "least_direct_gap_eV": 0.57, "density_g_per_cm3": 6.34, "volume_Å3_per_atom": 20.36, "magnetic_order": "ferromagnetic", "kind_of_order_is_decided_in_this_method": false, "net_moment_μB_per_formula_unit": 1.0, "formation_energy_with_spin_orbit_eV_per_atom": -3.217, "band_gap_with_spin_orbit_eV": 0.52, "dimensions_of_bonding": 3, "is_polar": true, "nearest_neighbours_Å": {"Y–O": 2.26, "Ce–O": 2.34, "Y–Te": 3.48}, "neighbours": {"Ce": "4 O at 2.34 Å and 4 Te at 3.50 Å [CeO₄Te₄ square antiprism; 1 more Te at 4.30 Å]", "Y": "4 O at 2.26 Å and 4 Te at 3.48 Å [YO₄Te₄ square antiprism]", "O": "2 Y at 2.26 Å and 2 Ce at 2.34 Å", "Te": "4 Y at 3.48 Å and 4 Ce at 3.50 Å"}, "shortest_distances_of_other_pairs_Å": {"Ce–Y": 3.63, "Ce–Ce": 4.0, "Y–Y": 4.0}, "lowest_mixture_of_other_formulas": [{"formula": "Ce2O2Te", "space_group": "I4/mmm", "share_of_atoms": 0.5, "formation_energy_eV_per_atom": -3.214, "structure_is_from": "the Materials Project"}, {"formula": "Y2O2Te", "space_group": "I4/mmm", "share_of_atoms": 0.5, "formation_energy_eV_per_atom": -3.255, "structure_is_from": "the Materials Project"}], "energy_above_that_mixture_meV_per_atom": 13}, "structure": {"cell": {"a": 3.999, "c": 12.736}, "sites": [["Ce", "2a", 0, 0, 0], ["Y", "2a", 0, 0, 0.3217], ["O", "4b", 0, 0.5, 0.4039], ["Te", "2a", 0, 0, 0.6622]], "relaxed_in": "r²SCAN", "before_relaxation": {"source": "a calculated one from the Alexandria database", "space_group": "I4mm", "cell": {"a": 3.995, "c": 12.684}, "sites": [["Ce", "2a", 0, 0, 0], ["Y", "2a", 0, 0, 0.3186], ["O", "4b", 0, 0.5, 0.4042], ["Te", "2a", 0, 0, 0.6595]]}}, "notes_on_the_results": {"notes": ["Through its 4 O and 4 Te, Ce shares faces with 4 Ce and 1 Y, edges with 8 Y, and corners with 4 Ce and 4 Y. Through its 4 O and 4 Te, Y shares faces with 1 Ce and 4 Y, edges with 8 Ce, and corners with 4 Ce and 4 Y.", "The formation energy is relative to fcc Ce, hcp Y (ferromagnetic in r²SCAN, unlike the real metal; the moments lower that metal by about 40 meV per Y atom), O₂ molecules and trigonal Te.", "The magnetic order is undecided, since an order that lay near or below parallel spins in rougher runs has no final run on this structure.", "A distortion to a lower symmetry strains the crystal by up to 0.2% and shifts atoms by up to 0.03 Å, which is averaged out in the structure that is given. Before that averaging, Ce has 4 O (1 at 2.32, 2 at 2.35 and 1 at 2.37 Å).", "The band gap is indirect, from a point near k = (0.14, 0, 0.5) to the zone-boundary point k = (0, 0, 1). Both edges of the gap belong to the majority spin. The least direct gap within one spin lies at the zone-boundary point k = (0, 0, 1). Here k is in the reciprocal axes of the conventional cell."]}, "run_times": {"relaxation_and_ground_state": ["The learned potential PET-MAD, first guess at the structure, which DFT may not use (5 atoms): 9 s on 4 vCPUs (AMD EPYC).", "r²SCAN single point, 9 runs (spin-polarised): from 10 s (5 atoms, 200 k-points, light settings) to 82 s (5 atoms, 392 k-points) on 4 vCPUs, summing to 4.0 min.", "r²SCAN single point, 4 runs (10 atoms, spin-polarised): from 38 s to 78 s (both of those: 144 k-points, light settings) on 16 vCPUs, summing to 3.6 min.", "r²SCAN relaxation (5 atoms, 243 k-points, spin-polarised, 6 steps): 56 s on 4 vCPUs (AMD EPYC).", "r²SCAN relaxation (10 atoms, 108 k-points, spin-polarised, 7 steps): 84 s on 16 vCPUs (AMD EPYC).", "r²SCAN single point (5 atoms, 200 k-points, light settings): 4 s on 4 vCPUs (AMD EPYC).", "r²SCAN single point with band energies (5 atoms, 392 k-points, bands at 341 k-points, spin-polarised): 54 s on 16 vCPUs (Intel Xeon).", "r²SCAN single point with band energies, 2 runs (5 atoms, spin-polarised): 81 s (140 k-points, bands at 18 k-points) and 3.7 min (392 k-points, bands at 28 k-points) on 4 vCPUs (Intel Xeon).", "r²SCAN+SOC single point with band energies (5 atoms, 140 k-points, bands at 18 k-points): 6.1 min on 4 vCPUs (Intel Xeon).", "Together these used 2.7 vCPU-hours."]}}